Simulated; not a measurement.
{"material": "amorphous Si₀.₉Y₀.₁O₁.₉₅ on GaN", "family": "amorphous insulators on GaN and silicon carbide", "design": {"channel": "GaN", "host": "Si", "guest": "Y", "share": 0.1, "nitrogen": 0}, "what": "one periodic stack of amorphous Si₀.₉Y₀.₁O₁.₉₅ and GaN(0001), with two interfaces", "formula": "Ga120Y4H18N120O87Si36", "method": "Quenched from the melt with the learned potential PET-MAD, and partly relaxed in r²SCAN with the channel's inner planes held. The barriers use this stack's line-up, HSE06 edges for the channel, and dielectric-dependent PBE0 edges for the vibrating glass. The channel is two mirrored halves, whose backs are capped with hydrogen and face each other across a gap.", "check_against_measurements": {"summary": "Barriers for holes were compared with 18 photoemission values from three groups, mostly of simple oxides on GaN. A change of insulator within one group's values was 0.63 eV off, against 1.03 eV for predicting no change, but among the metal oxides alone it was hardly better than predicting no change. Barriers for electrons failed the same check (1.6 eV off, no better than no change), and oxynitrides, the interface's own dipole and the other properties are unchecked.", "properties": {"barrier for holes": {"bar": "missed, with an error in a change of 0.63 eV, where 0.5 was allowed and predicting no change gives 1.03", "least_change_taken_as_resolved": "0.65 eV"}}, "failed": {"barrier for electrons": "an error in a change of 1.63 eV, against a bar of 0.50 and 1.60 for predicting no change"}}, "known_limit": "Against 12 measured cases on GaN and SiC, ten of this method's conduction edges were within about 0.8 eV, as often high as low. MgO's was about 3 eV too low, and that of an oxide of Al and Ti 1.5 eV too high. So a change in the barrier for electrons between insulators was no better than predicting none.", "caveats": ["By our own rule, a cell is partly crystallised if its cations' strongest Bragg peak is over half a perfect crystal's. Glassy ones have 0.15 to 0.4 of it, and some lie between.", "The hybrid's gaps of these glasses can miss those of real films by about 2 eV either way. Silica's is 9.9 eV against a measured 8.9 (Afanas'ev and Stesmans, 2000), and MgO's barriers on GaN are 2.3 eV for holes and 0.1 for electrons, against a measured 1.2 and 2.8 (Supardan and colleagues, 2019)."], "against_photoemission": "This very pair wasn't compared. In the check's SiO₂ on GaN, the barrier for holes is within 0.1 eV of the median of 2 series of measurements (whose values span 1.2 eV). This design may miss by another amount.", "quench_ps": 13.8, "partly_crystallised": false, "strongest_bragg_peak_of_the_cations": 0.199, "barriers_ev": {"electrons": 3.872, "holes": 1.829}, "r2scan_gap_at_one_k_point_ev": 1.751, "largest_force_left_ev_angstrom": 0.111, "structure_from_learned_potential": {"lattice_angstrom": [[9.567, 5.524, 0.0], [-9.567, 5.524, 0.0], [0.0, 0.0, 46.916]], "sites_fractional": [["Ga", 0.0043, 0.4968, 0.5998], ["Ga", 0.1655, 0.8315, 0.5989], ["Ga", 0.9919, 0.9921, 0.5961], ["Ga", 0.1619, 0.3288, 0.5987], ["Ga", 0.3323, 0.6641, 0.5973], ["Ga", 0.3254, 0.1604, 0.5979], ["Ga", 0.495, 0.4982, 0.5954], ["Ga", 0.6621, 0.8294, 0.5984], ["Ga", 0.498, 0.0025, 0.5983], ["Ga", 0.6648, 0.3304, 0.5963], ["Ga", 0.8273, 0.658, 0.5968], ["Ga", 0.8322, 0.1634, 0.5956], ["N", 0.1666, 0.6666, 0.585], ["N", 0.3306, 0.9978, 0.5839], ["N", 0.1595, 0.1617, 0.5842], ["N", 0.3284, 0.4943, 0.5834], ["N", 0.4986, 0.8358, 0.5848], ["N", 0.4956, 0.3293, 0.5851], ["N", 0.663, 0.6634, 0.5833], ["N", 0.8276, 0.9924, 0.5837], ["N", 0.6648, 0.1661, 0.5837], ["N", 0.8354, 0.4933, 0.5845], ["N", 0.995, 0.8253, 0.5843], ["N", 0.9982, 0.3306, 0.5837], ["Ga", 0.1665, 0.6668, 0.5432], ["Ga", 0.3329, 0.9994, 0.5428], ["Ga", 0.1658, 0.1667, 0.5427], ["Ga", 0.3321, 0.499, 0.5423], ["Ga", 0.5001, 0.8341, 0.5431], ["Ga", 0.4991, 0.3325, 0.5426], ["Ga", 0.6667, 0.667, 0.5422], ["Ga", 0.8324, 0.9984, 0.5423], ["Ga", 0.6661, 0.1663, 0.5423], ["Ga", 0.8347, 0.499, 0.5428], ["Ga", 0.9999, 0.8321, 0.5427], ["Ga", 0.0004, 0.3338, 0.5427], ["N", 0.0, 0.5, 0.529], ["N", 0.1667, 0.8333, 0.529], ["N", 0.0, 0.0, 0.529], ["N", 0.1667, 0.3333, 0.529], ["N", 0.3333, 0.6667, 0.529], ["N", 0.3333, 0.1667, 0.529], ["N", 0.5, 0.5, 0.529], ["N", 0.6667, 0.8333, 0.529], ["N", 0.5, 0.0, 0.529], ["N", 0.6667, 0.3333, 0.529], ["N", 0.8333, 0.6667, 0.529], ["N", 0.8333, 0.1667, 0.529], ["Ga", 0.0, 0.5, 0.4873], ["Ga", 0.1667, 0.8333, 0.4873], ["Ga", 0.0, 0.0, 0.4873], ["Ga", 0.1667, 0.3333, 0.4873], ["Ga", 0.3333, 0.6667, 0.4873], ["Ga", 0.3333, 0.1667, 0.4873], ["Ga", 0.5, 0.5, 0.4873], ["Ga", 0.6667, 0.8333, 0.4873], ["Ga", 0.5, 0.0, 0.4873], ["Ga", 0.6667, 0.3333, 0.4873], ["Ga", 0.8333, 0.6667, 0.4873], ["Ga", 0.8333, 0.1667, 0.4873], ["N", 0.1667, 0.6667, 0.4737], ["N", 0.3333, 1.0, 0.4737], ["N", 0.1667, 0.1667, 0.4737], ["N", 0.3333, 0.5, 0.4737], ["N", 0.5, 0.8333, 0.4737], ["N", 0.5, 0.3333, 0.4737], ["N", 0.6667, 0.6667, 0.4737], ["N", 0.8333, 1.0, 0.4737], ["N", 0.6667, 0.1667, 0.4737], ["N", 0.8333, 0.5, 0.4737], ["N", 0.0, 0.8333, 0.4737], ["N", 1.0, 0.3333, 0.4737], ["Ga", 0.1667, 0.6667, 0.432], ["Ga", 0.3333, 1.0, 0.432], ["Ga", 0.1667, 0.1667, 0.432], ["Ga", 0.3333, 0.5, 0.432], ["Ga", 0.5, 0.8333, 0.432], ["Ga", 0.5, 0.3333, 0.432], ["Ga", 0.6667, 0.6667, 0.432], ["Ga", 0.8333, 1.0, 0.432], ["Ga", 0.6667, 0.1667, 0.432], ["Ga", 0.8333, 0.5, 0.432], ["Ga", 0.0, 0.8333, 0.432], ["Ga", 1.0, 0.3333, 0.432], ["N", 0.0, 0.5, 0.4183], ["N", 0.1667, 0.8333, 0.4183], ["N", 0.0, 0.0, 0.4183], ["N", 0.1667, 0.3333, 0.4183], ["N", 0.3333, 0.6667, 0.4183], ["N", 0.3333, 0.1667, 0.4183], ["N", 0.5, 0.5, 0.4183], ["N", 0.6667, 0.8333, 0.4183], ["N", 0.5, 0.0, 0.4183], ["N", 0.6667, 0.3333, 0.4183], ["N", 0.8333, 0.6667, 0.4183], ["N", 0.8333, 0.1667, 0.4183], ["Ga", 0.0, 0.5, 0.3766], ["Ga", 0.1667, 0.8333, 0.3766], ["Ga", 0.0, 0.0, 0.3766], ["Ga", 0.1667, 0.3333, 0.3766], ["Ga", 0.3333, 0.6667, 0.3766], ["Ga", 0.3333, 0.1667, 0.3766], ["Ga", 0.5, 0.5, 0.3766], ["Ga", 0.6667, 0.8333, 0.3766], ["Ga", 0.5, 0.0, 0.3766], ["Ga", 0.6667, 0.3333, 0.3766], ["Ga", 0.8333, 0.6667, 0.3766], ["Ga", 0.8333, 0.1667, 0.3766], ["N", 0.1667, 0.6667, 0.363], ["N", 0.3333, 1.0, 0.363], ["N", 0.1667, 0.1667, 0.363], ["N", 0.3333, 0.5, 0.363], ["N", 0.5, 0.8333, 0.363], ["N", 0.5, 0.3333, 0.363], ["N", 0.6667, 0.6667, 0.363], ["N", 0.8333, 1.0, 0.363], ["N", 0.6667, 0.1667, 0.363], ["N", 0.8333, 0.5, 0.363], ["N", 0.0, 0.8333, 0.363], ["N", 1.0, 0.3333, 0.363], ["H", 0.3333, 1.0, 0.3412], ["H", 0.1667, 0.1667, 0.3412], ["H", 0.3333, 0.5, 0.3412], ["H", 0.5, 0.8333, 0.3412], ["H", 0.6667, 0.6667, 0.3412], ["H", 0.6667, 0.1667, 0.3412], ["H", 0.8333, 0.5, 0.3412], ["H", 0.0, 0.8333, 0.3412], ["H", 1.0, 0.3333, 0.3412], ["Ga", 0.998, 0.4995, 1.0], ["Ga", 0.1658, 0.8345, 0.0006], ["Ga", 0.9949, 0.997, 0.0023], ["Ga", 0.1612, 0.328, 0.9991], ["Ga", 0.3337, 0.6671, 0.0061], ["Ga", 0.3293, 0.1662, 0.9998], ["Ga", 0.5035, 0.4989, 0.9961], ["Ga", 0.6617, 0.8267, 0.0006], ["Ga", 0.5053, 0.0054, 0.9998], ["Ga", 0.6654, 0.3351, 0.0003], ["Ga", 0.8365, 0.6674, 0.9999], ["Ga", 0.8297, 0.1695, 0.001], ["N", 0.1662, 0.6674, 0.0135], ["N", 0.3364, 0.0019, 0.0131], ["N", 0.1638, 0.1669, 0.0145], ["N", 0.3335, 0.4977, 0.0111], ["N", 0.4983, 0.8345, 0.0145], ["N", 0.4952, 0.3316, 0.0134], ["N", 0.6659, 0.661, 0.0136], ["N", 0.8264, 0.9991, 0.0128], ["N", 0.6676, 0.1711, 0.0148], ["N", 0.8343, 0.4997, 0.014], ["N", 0.9995, 0.8319, 0.0154], ["N", 0.9991, 0.3321, 0.0142], ["Ga", 0.1651, 0.6669, 0.0559], ["Ga", 0.3343, 0.0009, 0.0549], ["Ga", 0.1669, 0.1669, 0.0556], ["Ga", 0.3341, 0.4977, 0.0549], ["Ga", 0.5012, 0.8352, 0.0561], ["Ga", 0.4994, 0.3331, 0.0548], ["Ga", 0.6666, 0.6647, 0.0549], ["Ga", 0.8324, 0.0001, 0.0552], ["Ga", 0.667, 0.1679, 0.0557], ["Ga", 0.8332, 0.4999, 0.0552], ["Ga", 0.9995, 0.8324, 0.056], ["Ga", 1.0, 0.3331, 0.0554], ["N", 0.0, 0.5, 0.069], ["N", 0.1667, 0.8333, 0.069], ["N", 0.0, 0.0, 0.069], ["N", 0.1667, 0.3333, 0.069], ["N", 0.3333, 0.6667, 0.069], ["N", 0.3333, 0.1667, 0.069], ["N", 0.5, 0.5, 0.069], ["N", 0.6667, 0.8333, 0.069], ["N", 0.5, 0.0, 0.069], ["N", 0.6667, 0.3333, 0.069], ["N", 0.8333, 0.6667, 0.069], ["N", 0.8333, 0.1667, 0.069], ["Ga", 0.0, 0.5, 0.1107], ["Ga", 0.1667, 0.8333, 0.1107], ["Ga", 0.0, 0.0, 0.1107], ["Ga", 0.1667, 0.3333, 0.1107], ["Ga", 0.3333, 0.6667, 0.1107], ["Ga", 0.3333, 0.1667, 0.1107], ["Ga", 0.5, 0.5, 0.1107], ["Ga", 0.6667, 0.8333, 0.1107], ["Ga", 0.5, 0.0, 0.1107], ["Ga", 0.6667, 0.3333, 0.1107], ["Ga", 0.8333, 0.6667, 0.1107], ["Ga", 0.8333, 0.1667, 0.1107], ["N", 0.1667, 0.6667, 0.1244], ["N", 0.3333, 1.0, 0.1244], ["N", 0.1667, 0.1667, 0.1244], ["N", 0.3333, 0.5, 0.1244], ["N", 0.5, 0.8333, 0.1244], ["N", 0.5, 0.3333, 0.1244], ["N", 0.6667, 0.6667, 0.1244], ["N", 0.8333, 1.0, 0.1244], ["N", 0.6667, 0.1667, 0.1244], ["N", 0.8333, 0.5, 0.1244], ["N", 0.0, 0.8333, 0.1244], ["N", 1.0, 0.3333, 0.1244], ["Ga", 0.1667, 0.6667, 0.1661], ["Ga", 0.3333, 1.0, 0.1661], ["Ga", 0.1667, 0.1667, 0.1661], ["Ga", 0.3333, 0.5, 0.1661], ["Ga", 0.5, 0.8333, 0.1661], ["Ga", 0.5, 0.3333, 0.1661], ["Ga", 0.6667, 0.6667, 0.1661], ["Ga", 0.8333, 1.0, 0.1661], ["Ga", 0.6667, 0.1667, 0.1661], ["Ga", 0.8333, 0.5, 0.1661], ["Ga", 0.0, 0.8333, 0.1661], ["Ga", 1.0, 0.3333, 0.1661], ["N", 0.0, 0.5, 0.1797], ["N", 0.1667, 0.8333, 0.1797], ["N", 0.0, 0.0, 0.1797], ["N", 0.1667, 0.3333, 0.1797], ["N", 0.3333, 0.6667, 0.1797], ["N", 0.3333, 0.1667, 0.1797], ["N", 0.5, 0.5, 0.1797], ["N", 0.6667, 0.8333, 0.1797], ["N", 0.5, 0.0, 0.1797], ["N", 0.6667, 0.3333, 0.1797], ["N", 0.8333, 0.6667, 0.1797], ["N", 0.8333, 0.1667, 0.1797], ["Ga", 0.0, 0.5, 0.2214], ["Ga", 0.1667, 0.8333, 0.2214], ["Ga", 0.0, 0.0, 0.2214], ["Ga", 0.1667, 0.3333, 0.2214], ["Ga", 0.3333, 0.6667, 0.2214], ["Ga", 0.3333, 0.1667, 0.2214], ["Ga", 0.5, 0.5, 0.2214], ["Ga", 0.6667, 0.8333, 0.2214], ["Ga", 0.5, 0.0, 0.2214], ["Ga", 0.6667, 0.3333, 0.2214], ["Ga", 0.8333, 0.6667, 0.2214], ["Ga", 0.8333, 0.1667, 0.2214], ["N", 0.1667, 0.6667, 0.2351], ["N", 0.3333, 1.0, 0.2351], ["N", 0.1667, 0.1667, 0.2351], ["N", 0.3333, 0.5, 0.2351], ["N", 0.5, 0.8333, 0.2351], ["N", 0.5, 0.3333, 0.2351], ["N", 0.6667, 0.6667, 0.2351], ["N", 0.8333, 1.0, 0.2351], ["N", 0.6667, 0.1667, 0.2351], ["N", 0.8333, 0.5, 0.2351], ["N", 0.0, 0.8333, 0.2351], ["N", 1.0, 0.3333, 0.2351], ["H", 0.3333, 1.0, 0.2568], ["H", 0.1667, 0.1667, 0.2568], ["H", 0.3333, 0.5, 0.2568], ["H", 0.5, 0.8333, 0.2568], ["H", 0.6667, 0.6667, 0.2568], ["H", 0.6667, 0.1667, 0.2568], ["H", 0.8333, 0.5, 0.2568], ["H", 0.0, 0.8333, 0.2568], ["H", 1.0, 0.3333, 0.2568], ["O", 0.9625, 0.3024, 0.6753], ["O", 0.2066, 0.4962, 0.6833], ["O", 0.8413, 0.3792, 0.7606], ["O", 0.9423, 0.3866, 0.8148], ["O", 0.7458, 0.9913, 0.9339], ["Si", 0.6441, 0.4857, 0.6495], ["O", 0.8559, 0.0167, 0.6764], ["O", 0.7009, 0.1686, 0.6768], ["O", 0.4778, 0.1775, 0.684], ["O", 0.5408, 0.758, 0.9122], ["O", 0.4156, 0.8329, 0.8762], ["Si", 0.022, 0.4393, 0.8876], ["O", 0.286, 0.1408, 0.6363], ["O", 0.8858, 0.4461, 0.8803], ["Si", 0.5452, 0.8054, 0.8797], ["O", 0.7612, 0.8472, 0.8269], ["Si", 0.5009, 0.6611, 0.6492], ["Si", 0.8543, 0.0733, 0.7481], ["Si", 0.685, 0.0957, 0.9402], ["O", 0.5486, 0.3364, 0.8664], ["Si", 0.3843, 0.372, 0.7454], ["O", 0.649, 0.5091, 0.6831], ["O", 0.0528, 0.9008, 0.8633], ["O", 0.1229, 0.3059, 0.9595], ["O", 0.7006, 0.5162, 0.92], ["O", 0.5071, 0.4467, 0.7696], ["O", 0.1022, 0.9979, 0.6806], ["O", 0.0473, 0.5025, 0.6375], ["Si", 0.3967, 0.3064, 0.8561], ["Y", 0.8281, 0.3366, 0.7167], ["O", 0.0098, 0.612, 0.7858], ["O", 0.6423, 0.7901, 0.6369], ["Y", 0.753, 0.4318, 0.8475], ["Si", 0.2431, 0.7223, 0.8709], ["O", 0.759, 0.6598, 0.7292], ["O", 0.6054, 0.7599, 0.9651], ["Si", 0.8289, 0.6689, 0.9293], ["O", 0.0939, 0.4245, 0.7689], ["O", 0.3632, 0.6446, 0.6346], ["Si", 0.5528, 0.0869, 0.8219], ["O", 0.6546, 0.3356, 0.9619], ["O", 0.8751, 0.1216, 0.8339], ["O", 0.1274, 0.721, 0.8478], ["Si", 0.6702, 0.8233, 0.9344], ["Y", 0.266, 0.2515, 0.9201], ["O", 0.4874, 0.4491, 0.9579], ["O", 0.838, 0.216, 0.9597], ["O", 0.9667, 0.7265, 0.9089], ["O", 0.4648, 0.2719, 0.9203], ["O", 0.3166, 0.7015, 0.7186], ["Si", 0.7626, 0.7114, 0.8157], ["Si", 0.7994, 0.6247, 0.6984], ["Si", 0.0514, 0.8026, 0.8372], ["Si", 0.3416, 0.583, 0.7032], ["O", 0.1173, 0.293, 0.8132], ["Si", 0.5864, 0.0622, 0.7612], ["O", 0.2484, 0.2999, 0.7651], ["O", 0.23, 0.8004, 0.7616], ["O", 0.588, 0.1667, 0.7343], ["Si", 0.0882, 0.7746, 0.7764], ["O", 0.9894, 0.1444, 0.7684], ["O", 0.1327, 0.0005, 0.9177], ["Si", 0.8461, 0.7863, 0.7512], ["O", 0.8643, 0.162, 0.7207], ["O", 0.6823, 0.2346, 0.8307], ["O", 0.0271, 0.4865, 0.9623], ["Si", 0.9361, 0.932, 0.6708], ["O", 0.5149, 0.0921, 0.7878], ["O", 0.4246, 0.0458, 0.8427], ["O", 0.2691, 0.1353, 0.9612], ["O", 0.881, 0.6892, 0.8326], ["Si", 0.9693, 0.4498, 0.782], ["Si", 0.7353, 0.9731, 0.8378], ["Si", 0.5823, 0.3936, 0.9404], ["O", 0.861, 0.6603, 0.9622], ["O", 0.6384, 0.5462, 0.8192], ["Si", 0.1009, 0.417, 0.6568], ["O", 0.5124, 0.5109, 0.6378], ["Y", 0.4522, 0.0969, 0.8869], ["O", 0.7802, 0.731, 0.7821], ["O", 0.0062, 0.8168, 0.7532], ["O", 0.0086, 0.3399, 0.915], ["Si", 0.0923, 0.8678, 0.895], ["O", 0.5053, 0.0474, 0.6363], ["O", 0.3511, 0.4254, 0.8631], ["O", 0.7827, 0.7837, 0.9231], ["O", 0.2733, 0.6192, 0.8472], ["O", 0.5606, 0.0223, 0.9632], ["O", 0.8146, 0.1332, 0.6331], ["O", 0.2347, 0.8624, 0.8919], ["O", 0.9959, 0.9632, 0.6361], ["Si", 0.483, 0.4535, 0.8035], ["O", 0.1055, 0.865, 0.8054], ["Si", 0.3813, 0.5657, 0.8449], ["O", 0.3976, 0.2478, 0.7293], ["Si", 0.1354, 0.9799, 0.9528], ["O", 0.494, 0.9053, 0.7489], ["O", 0.6925, 0.9428, 0.8714], ["Si", 0.8363, 0.1478, 0.6665], ["O", 0.8322, 0.9185, 0.7411], ["O", 0.6383, 0.141, 0.9123], ["O", 0.7328, 0.0728, 0.768], ["O", 0.4824, 0.6573, 0.6832], ["O", 0.0471, 0.3501, 0.8627], ["Si", 0.0016, 0.3424, 0.949], ["Si", 0.1627, 0.9971, 0.6485], ["O", 0.1672, 0.8596, 0.9621], ["Si", 0.1135, 0.2931, 0.7787], ["O", 0.8552, 0.7719, 0.6804], ["Si", 0.99, 0.2857, 0.832], ["O", 0.9962, 0.9751, 0.9641], ["O", 0.157, 0.5928, 0.8938], ["O", 0.6044, 0.9688, 0.8217], ["O", 0.4051, 0.3063, 0.8206], ["O", 0.1542, 0.3321, 0.6373], ["O", 0.1694, 0.8633, 0.6375], ["O", 0.3373, 0.9691, 0.719], ["O", 0.2897, 0.1792, 0.8766], ["O", 0.5296, 0.6841, 0.8582], ["Si", 0.5721, 0.1694, 0.6588], ["O", 0.782, 0.594, 0.6334], ["Si", 0.3391, 0.8384, 0.736], ["Si", 0.4425, 0.1378, 0.7175], ["O", 0.6225, 0.3253, 0.6404], ["O", 0.4055, 0.5411, 0.8113], ["O", 0.3701, 0.4816, 0.7243], ["O", 0.8852, 0.545, 0.7003]]}, "structure_after_r2scan": {"lattice_angstrom": [[9.567, 5.524, 0.0], [-9.567, 5.524, 0.0], [0.0, 0.0, 46.916]], "sites_fractional": [["Ga", 0.0089, 0.5002, 0.5997], ["Ga", 0.1694, 0.8347, 0.5991], ["Ga", 0.9959, 0.9954, 0.5965], ["Ga", 0.1654, 0.3315, 0.5987], ["Ga", 0.3365, 0.6669, 0.5975], ["Ga", 0.3296, 0.1637, 0.598], ["Ga", 0.4989, 0.501, 0.5959], ["Ga", 0.6665, 0.8325, 0.5982], ["Ga", 0.502, 0.0061, 0.5987], ["Ga", 0.669, 0.3335, 0.5966], ["Ga", 0.8321, 0.6619, 0.5968], ["Ga", 0.8363, 0.1667, 0.5957], ["N", 0.171, 0.6702, 0.585], ["N", 0.3347, 0.001, 0.584], ["N", 0.1632, 0.1642, 0.5843], ["N", 0.3324, 0.4969, 0.5836], ["N", 0.5026, 0.8394, 0.5849], ["N", 0.4997, 0.3324, 0.5853], ["N", 0.6665, 0.6657, 0.5833], ["N", 0.8316, 0.9957, 0.5838], ["N", 0.6687, 0.1692, 0.5838], ["N", 0.839, 0.4963, 0.5846], ["N", 0.999, 0.829, 0.5844], ["N", 0.0022, 0.3337, 0.5836], ["Ga", 0.1671, 0.6675, 0.5433], ["Ga", 0.3335, 0.9997, 0.5429], ["Ga", 0.1661, 0.167, 0.5428], ["Ga", 0.3325, 0.4992, 0.5424], ["Ga", 0.5005, 0.8347, 0.5432], ["Ga", 0.4995, 0.3328, 0.5427], ["Ga", 0.667, 0.6671, 0.5423], ["Ga", 0.8329, 0.9988, 0.5424], ["Ga", 0.6665, 0.1666, 0.5424], ["Ga", 0.835, 0.4994, 0.5428], ["Ga", 0.0003, 0.8326, 0.5428], ["Ga", 0.0009, 0.3342, 0.5427], ["N", 0.0, 0.5, 0.529], ["N", 0.1667, 0.8333, 0.529], ["N", 0.0, 0.0, 0.529], ["N", 0.1667, 0.3333, 0.529], ["N", 0.3333, 0.6667, 0.529], ["N", 0.3333, 0.1667, 0.529], ["N", 0.5, 0.5, 0.529], ["N", 0.6667, 0.8333, 0.529], ["N", 0.5, 0.0, 0.529], ["N", 0.6667, 0.3333, 0.529], ["N", 0.8333, 0.6667, 0.529], ["N", 0.8333, 0.1667, 0.529], ["Ga", 0.0, 0.5, 0.4873], ["Ga", 0.1667, 0.8333, 0.4873], ["Ga", 0.0, 0.0, 0.4873], ["Ga", 0.1667, 0.3333, 0.4873], ["Ga", 0.3333, 0.6667, 0.4873], ["Ga", 0.3333, 0.1667, 0.4873], ["Ga", 0.5, 0.5, 0.4873], ["Ga", 0.6667, 0.8333, 0.4873], ["Ga", 0.5, 0.0, 0.4873], ["Ga", 0.6667, 0.3333, 0.4873], ["Ga", 0.8333, 0.6667, 0.4873], ["Ga", 0.8333, 0.1667, 0.4873], ["N", 0.1667, 0.6667, 0.4737], ["N", 0.3333, 1.0, 0.4737], ["N", 0.1667, 0.1667, 0.4737], ["N", 0.3333, 0.5, 0.4737], ["N", 0.5, 0.8333, 0.4737], ["N", 0.5, 0.3333, 0.4737], ["N", 0.6667, 0.6667, 0.4737], ["N", 0.8333, 1.0, 0.4737], ["N", 0.6667, 0.1667, 0.4737], ["N", 0.8333, 0.5, 0.4737], ["N", 0.0, 0.8333, 0.4737], ["N", 1.0, 0.3333, 0.4737], ["Ga", 0.1667, 0.6667, 0.432], ["Ga", 0.3333, 1.0, 0.432], ["Ga", 0.1667, 0.1667, 0.432], ["Ga", 0.3333, 0.5, 0.432], ["Ga", 0.5, 0.8333, 0.432], ["Ga", 0.5, 0.3333, 0.432], ["Ga", 0.6667, 0.6667, 0.432], ["Ga", 0.8333, 1.0, 0.432], ["Ga", 0.6667, 0.1667, 0.432], ["Ga", 0.8333, 0.5, 0.432], ["Ga", 0.0, 0.8333, 0.432], ["Ga", 1.0, 0.3333, 0.432], ["N", 0.0, 0.5, 0.4183], ["N", 0.1667, 0.8333, 0.4183], ["N", 0.0, 0.0, 0.4183], ["N", 0.1667, 0.3333, 0.4183], ["N", 0.3333, 0.6667, 0.4183], ["N", 0.3333, 0.1667, 0.4183], ["N", 0.5, 0.5, 0.4183], ["N", 0.6667, 0.8333, 0.4183], ["N", 0.5, 0.0, 0.4183], ["N", 0.6667, 0.3333, 0.4183], ["N", 0.8333, 0.6667, 0.4183], ["N", 0.8333, 0.1667, 0.4183], ["Ga", 0.0, 0.5, 0.3766], ["Ga", 0.1667, 0.8333, 0.3766], ["Ga", 0.0, 0.0, 0.3766], ["Ga", 0.1667, 0.3333, 0.3766], ["Ga", 0.3333, 0.6667, 0.3766], ["Ga", 0.3333, 0.1667, 0.3766], ["Ga", 0.5, 0.5, 0.3766], ["Ga", 0.6667, 0.8333, 0.3766], ["Ga", 0.5, 0.0, 0.3766], ["Ga", 0.6667, 0.3333, 0.3766], ["Ga", 0.8333, 0.6667, 0.3766], ["Ga", 0.8333, 0.1667, 0.3766], ["N", 0.1667, 0.6667, 0.363], ["N", 0.3333, 1.0, 0.363], ["N", 0.1667, 0.1667, 0.363], ["N", 0.3333, 0.5, 0.363], ["N", 0.5, 0.8333, 0.363], ["N", 0.5, 0.3333, 0.363], ["N", 0.6667, 0.6667, 0.363], ["N", 0.8333, 1.0, 0.363], ["N", 0.6667, 0.1667, 0.363], ["N", 0.8333, 0.5, 0.363], ["N", 0.0, 0.8333, 0.363], ["N", 1.0, 0.3333, 0.363], ["H", 0.3333, 1.0, 0.3412], ["H", 0.1667, 0.1667, 0.3412], ["H", 0.3333, 0.5, 0.3412], ["H", 0.5, 0.8333, 0.3412], ["H", 0.6667, 0.6667, 0.3412], ["H", 0.6667, 0.1667, 0.3412], ["H", 0.8333, 0.5, 0.3412], ["H", 0.0, 0.8333, 0.3412], ["H", 1.0, 0.3333, 0.3412], ["Ga", 0.9986, 0.501, 0.0003], ["Ga", 0.1662, 0.8371, 0.0001], ["Ga", 0.9951, 0.9981, 0.002], ["Ga", 0.1612, 0.3288, 0.9989], ["Ga", 0.3342, 0.6684, 0.0053], ["Ga", 0.3296, 0.1678, 0.9996], ["Ga", 0.5041, 0.5001, 0.9961], ["Ga", 0.6614, 0.8277, 0.0005], ["Ga", 0.5061, 0.0066, 0.0], ["Ga", 0.6654, 0.3357, 0.0006], ["Ga", 0.8371, 0.6688, 1.0], ["Ga", 0.8303, 0.171, 0.0009], ["N", 0.1671, 0.6699, 0.0133], ["N", 0.3371, 0.0038, 0.013], ["N", 0.1638, 0.1678, 0.0144], ["N", 0.3337, 0.4987, 0.011], ["N", 0.4984, 0.8353, 0.0146], ["N", 0.4954, 0.3327, 0.0135], ["N", 0.6664, 0.6623, 0.0136], ["N", 0.8268, 0.0002, 0.0128], ["N", 0.6685, 0.1723, 0.015], ["N", 0.8344, 0.5009, 0.0141], ["N", 0.0002, 0.8337, 0.0153], ["N", 0.9997, 0.3333, 0.0143], ["Ga", 0.1653, 0.6674, 0.0556], ["Ga", 0.3343, 0.0012, 0.0547], ["Ga", 0.1667, 0.167, 0.0554], ["Ga", 0.334, 0.4979, 0.0547], ["Ga", 0.501, 0.8351, 0.056], ["Ga", 0.4992, 0.3331, 0.0547], ["Ga", 0.6667, 0.6648, 0.0548], ["Ga", 0.8324, 0.0002, 0.0551], ["Ga", 0.6671, 0.168, 0.0557], ["Ga", 0.8331, 0.5001, 0.0552], ["Ga", 0.9996, 0.8327, 0.0558], ["Ga", 1.0, 0.3331, 0.0554], ["N", 0.0, 0.5, 0.069], ["N", 0.1667, 0.8333, 0.069], ["N", 0.0, 0.0, 0.069], ["N", 0.1667, 0.3333, 0.069], ["N", 0.3333, 0.6667, 0.069], ["N", 0.3333, 0.1667, 0.069], ["N", 0.5, 0.5, 0.069], ["N", 0.6667, 0.8333, 0.069], ["N", 0.5, 0.0, 0.069], ["N", 0.6667, 0.3333, 0.069], ["N", 0.8333, 0.6667, 0.069], ["N", 0.8333, 0.1667, 0.069], ["Ga", 0.0, 0.5, 0.1107], ["Ga", 0.1667, 0.8333, 0.1107], ["Ga", 0.0, 0.0, 0.1107], ["Ga", 0.1667, 0.3333, 0.1107], ["Ga", 0.3333, 0.6667, 0.1107], ["Ga", 0.3333, 0.1667, 0.1107], ["Ga", 0.5, 0.5, 0.1107], ["Ga", 0.6667, 0.8333, 0.1107], ["Ga", 0.5, 0.0, 0.1107], ["Ga", 0.6667, 0.3333, 0.1107], ["Ga", 0.8333, 0.6667, 0.1107], ["Ga", 0.8333, 0.1667, 0.1107], ["N", 0.1667, 0.6667, 0.1244], ["N", 0.3333, 1.0, 0.1244], ["N", 0.1667, 0.1667, 0.1244], ["N", 0.3333, 0.5, 0.1244], ["N", 0.5, 0.8333, 0.1244], ["N", 0.5, 0.3333, 0.1244], ["N", 0.6667, 0.6667, 0.1244], ["N", 0.8333, 1.0, 0.1244], ["N", 0.6667, 0.1667, 0.1244], ["N", 0.8333, 0.5, 0.1244], ["N", 0.0, 0.8333, 0.1244], ["N", 1.0, 0.3333, 0.1244], ["Ga", 0.1667, 0.6667, 0.1661], ["Ga", 0.3333, 1.0, 0.1661], ["Ga", 0.1667, 0.1667, 0.1661], ["Ga", 0.3333, 0.5, 0.1661], ["Ga", 0.5, 0.8333, 0.1661], ["Ga", 0.5, 0.3333, 0.1661], ["Ga", 0.6667, 0.6667, 0.1661], ["Ga", 0.8333, 1.0, 0.1661], ["Ga", 0.6667, 0.1667, 0.1661], ["Ga", 0.8333, 0.5, 0.1661], ["Ga", 0.0, 0.8333, 0.1661], ["Ga", 1.0, 0.3333, 0.1661], ["N", 0.0, 0.5, 0.1797], ["N", 0.1667, 0.8333, 0.1797], ["N", 0.0, 0.0, 0.1797], ["N", 0.1667, 0.3333, 0.1797], ["N", 0.3333, 0.6667, 0.1797], ["N", 0.3333, 0.1667, 0.1797], ["N", 0.5, 0.5, 0.1797], ["N", 0.6667, 0.8333, 0.1797], ["N", 0.5, 0.0, 0.1797], ["N", 0.6667, 0.3333, 0.1797], ["N", 0.8333, 0.6667, 0.1797], ["N", 0.8333, 0.1667, 0.1797], ["Ga", 0.0, 0.5, 0.2214], ["Ga", 0.1667, 0.8333, 0.2214], ["Ga", 0.0, 0.0, 0.2214], ["Ga", 0.1667, 0.3333, 0.2214], ["Ga", 0.3333, 0.6667, 0.2214], ["Ga", 0.3333, 0.1667, 0.2214], ["Ga", 0.5, 0.5, 0.2214], ["Ga", 0.6667, 0.8333, 0.2214], ["Ga", 0.5, 0.0, 0.2214], ["Ga", 0.6667, 0.3333, 0.2214], ["Ga", 0.8333, 0.6667, 0.2214], ["Ga", 0.8333, 0.1667, 0.2214], ["N", 0.1667, 0.6667, 0.2351], ["N", 0.3333, 1.0, 0.2351], ["N", 0.1667, 0.1667, 0.2351], ["N", 0.3333, 0.5, 0.2351], ["N", 0.5, 0.8333, 0.2351], ["N", 0.5, 0.3333, 0.2351], ["N", 0.6667, 0.6667, 0.2351], ["N", 0.8333, 1.0, 0.2351], ["N", 0.6667, 0.1667, 0.2351], ["N", 0.8333, 0.5, 0.2351], ["N", 0.0, 0.8333, 0.2351], ["N", 1.0, 0.3333, 0.2351], ["H", 0.3333, 1.0, 0.2568], ["H", 0.1667, 0.1667, 0.2568], ["H", 0.3333, 0.5, 0.2568], ["H", 0.5, 0.8333, 0.2568], ["H", 0.6667, 0.6667, 0.2568], ["H", 0.6667, 0.1667, 0.2568], ["H", 0.8333, 0.5, 0.2568], ["H", 0.0, 0.8333, 0.2568], ["H", 1.0, 0.3333, 0.2568], ["O", 0.9741, 0.3157, 0.6755], ["O", 0.2211, 0.5055, 0.6824], ["O", 0.8466, 0.3887, 0.7621], ["O", 0.9546, 0.3989, 0.8156], ["O", 0.7488, 0.9927, 0.9346], ["Si", 0.6582, 0.497, 0.6499], ["O", 0.8701, 0.0307, 0.6771], ["O", 0.7129, 0.1786, 0.677], ["O", 0.4916, 0.1908, 0.684], ["O", 0.541, 0.7653, 0.9121], ["O", 0.4215, 0.8457, 0.8766], ["Si", 0.0288, 0.4498, 0.8875], ["O", 0.2944, 0.1468, 0.6365], ["O", 0.8925, 0.454, 0.8791], ["Si", 0.5513, 0.8182, 0.8798], ["O", 0.7775, 0.8638, 0.8288], ["Si", 0.5134, 0.6704, 0.6492], ["Si", 0.8653, 0.0853, 0.7488], ["Si", 0.6882, 0.0977, 0.9404], ["O", 0.5574, 0.3449, 0.8663], ["Si", 0.3908, 0.3842, 0.7452], ["O", 0.6636, 0.5196, 0.6834], ["O", 0.0584, 0.9088, 0.863], ["O", 0.1241, 0.3106, 0.9594], ["O", 0.7073, 0.5168, 0.9205], ["O", 0.5099, 0.4583, 0.7699], ["O", 0.1139, 0.0067, 0.6808], ["O", 0.0603, 0.512, 0.637], ["Si", 0.4067, 0.318, 0.856], ["Y", 0.8394, 0.3495, 0.7183], ["O", 0.0204, 0.6226, 0.7862], ["O", 0.6544, 0.7999, 0.6369], ["Y", 0.7598, 0.4414, 0.8462], ["Si", 0.249, 0.7324, 0.8715], ["O", 0.7646, 0.6702, 0.7298], ["O", 0.6028, 0.7603, 0.9651], ["Si", 0.8317, 0.6722, 0.9295], ["O", 0.0994, 0.4321, 0.7691], ["O", 0.3755, 0.6517, 0.6343], ["Si", 0.5604, 0.0961, 0.8211], ["O", 0.6547, 0.3339, 0.9623], ["O", 0.8862, 0.1376, 0.8358], ["O", 0.134, 0.73, 0.8481], ["Si", 0.6688, 0.8245, 0.9345], ["Y", 0.2738, 0.2611, 0.9193], ["O", 0.4918, 0.4514, 0.9578], ["O", 0.8405, 0.2186, 0.9598], ["O", 0.9695, 0.7346, 0.9089], ["O", 0.4691, 0.2742, 0.9203], ["O", 0.3229, 0.7146, 0.7164], ["Si", 0.7717, 0.7273, 0.8159], ["Si", 0.8111, 0.6367, 0.6995], ["Si", 0.0604, 0.8125, 0.8367], ["Si", 0.3532, 0.5963, 0.7027], ["O", 0.1311, 0.3066, 0.8136], ["Si", 0.5912, 0.0676, 0.7605], ["O", 0.2486, 0.3052, 0.7629], ["O", 0.2356, 0.8082, 0.7602], ["O", 0.5969, 0.1774, 0.7344], ["Si", 0.0973, 0.7842, 0.7762], ["O", 0.9911, 0.1505, 0.7715], ["O", 0.1359, 0.0082, 0.9172], ["Si", 0.8529, 0.7986, 0.7514], ["O", 0.8848, 0.182, 0.7222], ["O", 0.6881, 0.248, 0.8278], ["O", 0.0269, 0.4894, 0.9626], ["Si", 0.9476, 0.9433, 0.6716], ["O", 0.5158, 0.0912, 0.7872], ["O", 0.4348, 0.0551, 0.8426], ["O", 0.2705, 0.1426, 0.961], ["O", 0.8907, 0.7009, 0.8313], ["Si", 0.9777, 0.4598, 0.7828], ["Si", 0.747, 0.9879, 0.8389], ["Si", 0.5865, 0.395, 0.9405], ["O", 0.8647, 0.6661, 0.9624], ["O", 0.6456, 0.5628, 0.8192], ["Si", 0.1121, 0.4259, 0.6566], ["O", 0.5252, 0.5202, 0.6382], ["Y", 0.4578, 0.1016, 0.8869], ["O", 0.7836, 0.7509, 0.7823], ["O", 0.0106, 0.824, 0.7538], ["O", 0.0091, 0.3482, 0.915], ["Si", 0.0952, 0.8748, 0.8948], ["O", 0.5166, 0.0587, 0.6364], ["O", 0.3657, 0.4398, 0.8637], ["O", 0.7778, 0.7806, 0.9232], ["O", 0.2809, 0.6294, 0.8485], ["O", 0.5653, 0.0233, 0.9637], ["O", 0.8299, 0.1463, 0.6333], ["O", 0.238, 0.87, 0.8924], ["O", 0.004, 0.9707, 0.6366], ["Si", 0.4902, 0.468, 0.8038], ["O", 0.1189, 0.8765, 0.8052], ["Si", 0.3897, 0.5777, 0.8454], ["O", 0.4103, 0.2639, 0.7288], ["Si", 0.1376, 0.9875, 0.9523], ["O", 0.5, 0.9129, 0.7472], ["O", 0.6995, 0.956, 0.8723], ["Si", 0.8496, 0.1608, 0.6667], ["O", 0.8464, 0.9334, 0.7402], ["O", 0.6414, 0.1439, 0.9127], ["O", 0.7369, 0.0776, 0.7672], ["O", 0.4956, 0.6694, 0.6831], ["O", 0.0639, 0.3649, 0.8633], ["Si", 0.0026, 0.3469, 0.9488], ["Si", 0.1707, 0.0032, 0.6487], ["O", 0.1701, 0.8678, 0.9618], ["Si", 0.1204, 0.3016, 0.7792], ["O", 0.8665, 0.7838, 0.6814], ["Si", 0.0042, 0.2996, 0.8326], ["O", 0.9973, 0.9794, 0.9638], ["O", 0.162, 0.6033, 0.8947], ["O", 0.6174, 0.9822, 0.8221], ["O", 0.4144, 0.32, 0.8206], ["O", 0.1615, 0.3374, 0.6372], ["O", 0.1758, 0.8687, 0.6376], ["O", 0.3451, 0.9837, 0.7186], ["O", 0.2967, 0.1906, 0.8762], ["O", 0.5384, 0.6992, 0.858], ["Si", 0.585, 0.1804, 0.659], ["O", 0.7956, 0.6066, 0.6339], ["Si", 0.3451, 0.8494, 0.7346], ["Si", 0.4531, 0.1518, 0.7175], ["O", 0.6367, 0.3364, 0.6406], ["O", 0.4102, 0.5527, 0.8117], ["O", 0.3812, 0.4981, 0.7246], ["O", 0.899, 0.5595, 0.7022]]}, "definitions": "The barrier for holes is the channel's valence edge less the insulator's, and that for electrons is the insulator's conduction edge less the channel's. By our own rule, the glass's valence edge passes over one filled level for every 20 anions, which in oxides usually puts it 0.2 to 0.7 eV under the highest, and with nitrogen can put it further. Its conduction edge passes over up to as many empty levels that are spread over fewer than ten atoms.", "run_times": ["r²SCAN and HSE06 on the channel's crystal (4 atoms): 11 s on 16 vCPUs (Intel Xeon).", "melt, quench and vibrations of the glass with PET-MAD, 6 runs (115 atoms): 2,351 to 2,452 s each on 4 vCPUs (AMD EPYC).", "r²SCAN relaxation of the glass in the DFT code, 6 runs (115 atoms): 103 to 440 s each on 16 vCPUs (AMD EPYC).", "levels of the glass in the DFT code, once with HSE06 and twice with dielectric-dependent PBE0, 6 runs (115 atoms): 226 to 365 s each on 16 vCPUs (AMD EPYC).", "melt and quench of the insulator on the channel with PET-MAD, 10 runs (295 atoms): 897 to 1,769 s each on 16 vCPUs (AMD EPYC, Intel Xeon).", "r²SCAN relaxation of the stack in the DFT code, 10 runs (385 atoms): 435 to 673 s each on 16 vCPUs (AMD EPYC, Intel Xeon)."]}